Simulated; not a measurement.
{"material": "amorphous Zn₇₄In₂₆ oxide", "nominal_atomic_percent": {"In": 12.21, "O": 53.05, "Zn": 34.74}, "how_its_cells_were_made": "The learned potential PET-MAD-S 1.6 cooled 6 melts of about 98 atoms (starting temperature 2800 to 3400 K) at 62 to 75 K/ps, with its pressure corrected to DFT's, to 45% of their starting temperature, and then to 300 K in a few ps. VASP, in r²SCAN+rVV10 without spin, then relaxed each glass's atoms and volume at 0 K. Springs kept the hot anions from pairing. So fast a quench leaves more disorder than a real glass has, and the composition may really crystallise or unmix.", "cell": "Number 5 of 6. One cell's values scatter about the glass's.", "atoms_in_the_cell": {"In": 12, "O": 52, "Zn": 34}, "structure": {"method": "A learned potential's quench, last relaxed in r²SCAN+rVV10 by our DFT code.", "cubic_cell_side_angstrom": 10.659, "positions_angstrom": {"In": [[7.79, 9.81, 8.07], [7.42, 8.51, 4.84], [2.3, 9.61, 8.08], [7.92, 0.94, 0.59], [2.12, 5.84, 8.07], [4.76, 10.5, 5.28], [10.57, 8.02, 10.28], [1.63, 6.93, 2.11], [8.01, 3.14, 3.45], [3.83, 7.12, 10.45], [10.37, 9.34, 5.5], [5.62, 3.05, 5.74]], "O": [[1.34, 5.74, 3.77], [5.82, 10.0, 8.61], [9.39, 2.56, 5.38], [6.96, 2.08, 7.23], [4.68, 5.99, 4.12], [4.35, 1.45, 6.53], [9.28, 4.89, 3.36], [5.77, 8.08, 0.24], [1.14, 0.05, 4.87], [5.67, 9.19, 3.52], [0.57, 9.78, 9.43], [1.49, 1.04, 7.66], [3.53, 3.31, 4.94], [1.45, 3.82, 7.37], [3.64, 9.2, 6.38], [6.53, 4.34, 2.16], [6.34, 7.3, 6.58], [0.79, 10.55, 1.83], [8.64, 0.68, 9.3], [8.67, 8.07, 8.91], [8.64, 5.88, 0.27], [3.2, 5.12, 9.75], [0.82, 4.93, 1.0], [6.36, 5.53, 9.4], [1.96, 7.95, 0.34], [3.5, 7.63, 8.49], [4.37, 2.5, 9.28], [7.04, 2.72, 10.43], [10.31, 7.75, 1.73], [0.28, 6.35, 8.95], [8.92, 5.25, 7.04], [3.78, 0.58, 3.5], [2.51, 8.34, 3.59], [1.43, 2.09, 0.08], [9.03, 2.0, 2.02], [8.25, 9.62, 1.09], [5.29, 4.62, 7.08], [6.56, 1.69, 4.2], [3.33, 10.3, 9.81], [3.8, 3.2, 1.63], [9.17, 7.52, 5.63], [1.11, 2.58, 3.23], [5.8, 0.58, 0.99], [2.87, 6.21, 6.19], [0.96, 8.32, 6.87], [7.49, 7.24, 3.09], [7.12, 4.41, 4.97], [6.72, 10.08, 6.04], [9.86, 3.31, 8.96], [9.3, 10.55, 6.83], [3.82, 6.48, 1.75], [8.94, 9.86, 4.05]], "Zn": [[7.21, 4.54, 0.32], [7.32, 7.14, 9.99], [7.98, 1.06, 5.77], [10.19, 4.87, 10.13], [1.17, 2.57, 8.93], [4.35, 7.74, 3.22], [5.06, 2.31, 0.37], [2.09, 10.22, 3.25], [2.79, 5.01, 4.66], [0.26, 1.81, 1.6], [7.05, 5.51, 7.48], [8.94, 5.58, 5.13], [3.07, 2.37, 3.28], [10.37, 0.48, 8.36], [6.8, 8.62, 1.84], [4.81, 6.2, 6.07], [8.06, 2.55, 8.73], [5.66, 0.56, 2.87], [9.76, 9.59, 2.33], [0.41, 4.33, 2.85], [10.06, 3.65, 6.98], [2.33, 7.94, 5.48], [5.06, 8.44, 7.58], [6.55, 5.68, 3.65], [0.19, 1.63, 4.67], [2.36, 3.84, 0.4], [1.8, 10.58, 0.19], [2.61, 2.34, 6.58], [4.62, 4.82, 2.24], [5.32, 1.24, 8.21], [5.06, 9.89, 10.42], [9.0, 6.38, 2.12], [9.75, 7.05, 7.49], [4.83, 4.31, 8.94]]}}, "density": {"method": "The volume that VASP's r²SCAN+rVV10 gave after the learned potential's quench.", "known_error": "It was 4% from the measured density (root mean square) in 45 oxide glasses and dense films.", "g_per_cm3": 6.08}, "thermal_conductivity": {"method": "Calculated by the harmonic theory of Allen and Feldman, in r²SCAN+rVV10 without spin, by our plane-wave PAW DFT code. That relaxed the cell's atoms again at its volume, to 0.003 eV/Å, and found its force constants by perturbation theory, at 500 eV and Γ. They were interpolated to 4×4×4 wavevectors, with the long-ranged forces of the Born charges. A mode's diffusivity sums its couplings to the others by the heat flux, and we gave that sum's delta function a Gaussian's standard deviation of 0.96 meV, which is four spacings of the lower half of the modes. The modes have Bose–Einstein statistics, and the structure is frozen at every temperature. Anharmonicity, the long free paths of sound waves, any electrons' heat and a film's interfaces are left out.", "known_error": "It usually reads low, and it failed its check on films. For about 55 bulk oxide glasses at room temperature, it gave a median 0.8 of the measured value, and 0.65 to 1.1 for eight in ten. About a quarter of those were measured as diffusivities, which we multiplied by our own heat capacities. For 19 oxide and nitride films the median was 0.8 too, but that range was 0.5 to 1.6, and it predicted the changes between one laboratory's films no better than assuming none. In–Zn and In–Ga–Zn oxides read 0.45 to 0.75, and no oxide of Hf or Zr could be checked. Other temperatures are nearly unchecked, and the cold values can be much lower still, as Si₃N₄'s was at 100 K.", "at_300_k_w_per_m_k": 0.785, "along_x_y_and_z_at_300_k_w_per_m_k": [0.804, 0.774, 0.777], "by_temperature_w_per_m_k": {"100 K": 0.47, "150 K": 0.599, "200 K": 0.686, "250 K": 0.745, "300 K": 0.785, "400 K": 0.832, "500 K": 0.857, "600 K": 0.872}}, "dielectric_response": {"method": "Perturbation theory in r²SCAN+rVV10 by our DFT code, on a shifted 2×2×2 mesh, with the ions' part from the harmonic modes at Γ. One soft mode can dominate that part in a cell.", "known_error": "These weren't themselves checked against measurements. In 356 oxide cells both constants were a median 2% above those of a method in VASP, whose static constant erred by about 25% against measured oxides. That one was 1.6 to 1.8 times too high for five of nine films with much La or Zr, and only 0.4 to 0.6 of the four highest measured constants, those of Nb₂O₅, SrTa₂O₆, LaLuO₃ and a bismuth borate.", "electronic_dielectric_constant": 4.59, "static_dielectric_constant": 12.9, "mean_born_charges_e": {"In": 3.21, "O": -2.11, "Zn": 2.1}}, "run_times": ["r²SCAN+rVV10 relaxation, perturbation theory with a field and Allen–Feldman sums in our DFT code (98 atoms): 613 s on 16 vCPUs (AMD EPYC)."]}